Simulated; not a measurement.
{"reaction": "[WO(OH)₂(H₂O)₃]²⁺ + e⁻ ⇌ [WO(OH)₂(H₂O)₃]⁺", "what": "Reduction of W(VI) with only water's ligands, at a net charge of +2, to W(V), with no proton", "about": "An equilibrium in water at 25 °C and infinite dilution, of the sort that decides what wet etches, cleans and polishes dissolve and keep in solution. A complex here has one central atom, and is given in its lowest form found, with whatever number of bound waters that has. Ions and ligands are crossed to fill series, so many of these species would really precipitate, polymerise or react further, or form too slowly to be seen, and none of that is considered.", "series": ["Reduction of M(VI) with only water's ligands, at a net charge of +2, to M(V), with no proton", "Reduction of W(VI) with only water's ligands, at a net charge of q, to W(V), with no proton"], "method": {"solvent": "There are two models of the water, both inside a continuum. The fuller one gives each solute 12 explicit outer waters, beyond any that are bound to its centre. The other has no outer waters. The continuum has no hydrogen bonds, and hydrates small or highly charged ions too weakly, so without outer waters a reaction that neutralises charge is often too favourable by many powers of ten.", "structures": "The learned potential OrbMol-v2, with a cheap continuum and corrections from DFT, searched the number of bound waters, the donors, the protons' places, the shape and the conformation. The lowest forms were then relaxed in B3LYP-D4 by PySCF, in C-PCM water with SMD's radii, with def2-SVP on H to F, def2-TZVP on heavier atoms (less the main groups' f functions), and diffuse functions on N, chalcogens and halogens. They were ranked by their free energy in ωB97M-V, the main method, less 8 kJ/mol for each bound water, which is our estimate of its gain from outer waters. The lowest was given outer waters, as were any close second and any likely form with one or two more bound waters, which may last only among outer ones. The lowest of those was then taken, by that method and the potential's vibrations, or by DFT's own where those were in doubt. It's used in every method. The model with no outer waters uses the form from which that cluster was begun, which needn't be its own lowest. Except under its clusters, a species is described below as it is with no outer waters.", "outer_waters": "The learned potential searched about 250 arrangements of the outer waters on that form, and B3LYP-D4 relaxed the whole of the likeliest cluster in which the solute keeps its protons and ligands. Its vibrations are from one-sided differences of DFT's forces, less the potential's estimate of their anharmonic error. A solute X has the chemical potential of X(H₂O)₁₂, less that of (H₂O)₁₂ at a twelfth of the liquid's concentration. One minimum so stands for the liquid's many arrangements. Bound waters may come off as it relaxes, which leaves more than 12 outer ones, and those further ones are subtracted at water's own chemical potential. The solute's conformation isn't searched again among the waters, so it may keep an inner hydrogen bond that they would really open. A free ligand, or an ion with only water's ligands, usually has the mean of two or three independent searches. Any CCSD(T) value with outer waters is ωB97M-V's, plus what CCSD(T) changes in the reaction without them, in which each proton is for this counted as H₃O⁺ less H₂O. There is none if a species has another form among the waters.", "free_energies": "All methods share the terms for nuclear motion: a rigid rotor with B3LYP-D4's unscaled harmonic vibrations, from differences of its forces, with Grimme's free-rotor entropy for modes under about 100 cm⁻¹. Small imaginary wavenumbers, which waters' nearly free turns often give, count as real. The terms include the spin's multiplicity and the symmetry number, which for a complex and its clusters is that of its donors on the nearest ideal polyhedron, halved if it's chiral and its ligand isn't. A linear complex has the whole molecule's, if that is larger. Other forms, conformers and orbital degeneracy aren't counted. Solutes are at 1 mol/L, and water is the pure liquid.", "stand_ins": "So it searched again, with a closed-shell element standing in for the centre, for the outer waters of [WO(OH)₂(H₂O)₃]²⁺, and for the outer waters of [WO(OH)₂(H₂O)₃]⁺. DFT relaxed both results with the real element, and the second was taken if it was clearly lower or a new form.", "energies": "Final energies are single points by PySCF, in the def2-TZVPD basis with density fitting, in SMD's continuum of water at 25 °C, with SMD18's radii for Br and I and at least 2 Å for each metal. Elements past Kr have def2's scalar-relativistic core potentials, and there is no other relativity, no spin–orbit coupling and no counterpoise correction. The second continuum is C-PCM, with 1.2 times the van der Waals radii (1.32 Å for H, and at least 2.4 Å for metals) and no surface tensions. The values in a vacuum are on the same structures. There most ions with two or more negative charges don't bind their last electrons, which only the basis holds in. Open shells are unrestricted. Several fillings of the centre's open shell were tried where its levels lie close.", "water": "With outer waters, a water molecule's chemical potential is the step from (H₂O)₁₂ to (H₂O)₁₃, by the means of about 16 searches of each. Without them, it's that of one molecule in the continuum, at 55.34 mol/L.", "protons": "With outer waters, the proton's chemical potential is calculated, as the step from (H₂O)₁₂ to H⁺(H₂O)₁₂. Without them it isn't calculated: its hydration free energy is −1112.5 kJ/mol, which Tissandier and colleagues derived from measurements (as given by Kelly, Cramer and Truhlar, J. Phys. Chem. B 111, 408).", "electrons": "The electron is at the standard hydrogen electrode, with H₂ gas at 1 bar calculated in the same method.", "properties": "Charges, spins and Wiberg's bond orders are of ωB97M-V's orbitals in SMD, in intrinsic atomic orbitals that are built on the free atoms' Hartree–Fock orbitals. The frontier levels are that calculation's too, where the lowest empty one is often a diffuse state, and the dipole is about the centre of mass.", "tests": "Of 464 species that were searched again with twice the starts, 13 came out over 14 kJ/mol lower with outer waters, which is 2.5 powers of ten in a constant, and 13 as much higher. The largest fall was 25 kJ/mol. Of 925 searches of outer waters on ions that had several, 1 ended over 25 kJ/mol above their middle one, or the lower of two. Such a stray is left out, but wouldn't be noticed in a complex with a ligand, which nearly always has only one. In 189 reactions with no outer waters, ωB97M-V/def2-QZVPPD was 2.9 kJ/mol from the main method on average (4.2% of their free energies' mean size). In 189 reactions with no outer waters, ωB97M-V by Psi4 was 0.9 kJ/mol from the main method on average (1.3% of their free energies' mean size).", "runs": "The runs below include those on rival forms, whose warnings needn't apply to the forms that are used."}, "results": [{"model": "with 12 outer waters", "equation": "[WO(OH)₂(H₂O)₃]²⁺ + e⁻ ⇌ [WO(OH)₂(H₂O)₃]⁺", "known_error": "Against 76 potentials that were measured, or follow from measured constants, ωB97M-V's values with 12 outer waters were 0.20 V off on average (34% of their mean size), with a mean error of +0.12. The other methods' average misses were: PBE0-D3(BJ) 0.19, r²SCAN-D4 0.31, CCSD(T) 0.08 (on 12). Between like-charged cases that differ only in the ion or the ligand, the 104 changes were off by 35% of their measured mean size, and 96% of the 83 of 0.2 V or more had the right sign. Within one oxidation state, the 46 changes were off by 14% of their measured mean size, and 100% of the 35 of 0.2 V or more had the right sign. The check of ωB97M-V, whose marks were 0.3 V, 50% and 85%, was passed. For the 13 with this case's charges, the mean error was +0.08, with a standard deviation of 0.17. For the 47 with only water's ligands, the mean error was +0.14, with a standard deviation of 0.27. Too few have this ion to give an error for those.", "scatter": "Independent searches of one solute's outer waters scatter by about 6 kJ/mol, which here is a standard deviation of about 0.05 in the value.", "standard potential against the hydrogen electrode, in V": {"ωB97M-V": 0.05, "PBE0-D3(BJ)": -0.05, "r²SCAN-D4": -0.37}, "agreement": "The 3 methods differ in sign, and span 0.42. They share the structures and the model of the water, whose errors aren't in that spread."}, {"model": "with no outer waters", "equation": "[WO(OH)₂(H₂O)₃]²⁺ + e⁻ ⇌ [WO(OH)₂(H₂O)₃]⁺", "known_error": "Against 76 potentials that were measured, or follow from measured constants, ωB97M-V's values with no outer waters were 0.47 V off on average (83% of their mean size), with a mean error of +0.43. The other methods' average misses were: PBE0-D3(BJ) 0.36, r²SCAN-D4 0.27, LC-ωPBE-D3(BJ) 0.44, CCSD(T) 0.29 (on 12). Between like-charged cases that differ only in the ion or the ligand, the 104 changes were off by 29% of their measured mean size, and 99% of the 83 of 0.2 V or more had the right sign. Within one oxidation state, the 46 changes were off by 18% of their measured mean size, and 100% of the 35 of 0.2 V or more had the right sign. The check of ωB97M-V, whose marks were 0.3 V, 50% and 85%, was missed. For the 13 with this case's charges, the mean error was +0.54, with a standard deviation of 0.17. For the 47 with only water's ligands, the mean error was +0.43, with a standard deviation of 0.37. Too few have this ion to give an error for those.", "standard potential against the hydrogen electrode, in V": {"ωB97M-V": 0.64, "PBE0-D3(BJ)": 0.42, "r²SCAN-D4": 0.18, "LC-ωPBE-D3(BJ)": 0.55}, "agreement": "The 4 methods agree in sign, and span 0.46, or 72% of ωB97M-V's value. They share the structures and the model of the water, whose errors aren't in that spread.", "in_another_continuum": {"ωB97M-V in C-PCM": 1.06}}], "free_energy's_parts_kJ_per_mol, with H₂ as the reductant": {"ωB97M-V energy in a vacuum": 418.8, "ωB97M-V SMD solvation": 655.1, "the protons' cited hydration": -1112.5, "B3LYP-D4 nuclear motion, with spin and symmetry": -22.9, "total with no outer waters": -61.5, "ωB97M-V change to the model with outer waters": 56.3, "total with 12 outer waters": -5.2}, "species": [{"species": "[WO(OH)₂(H₂O)₃]²⁺", "spin": "singlet", "coordination_number": 6, "shape": "distorted octahedral", "opposite_each_other": ["H₂O and O", "H₂O and OH", "H₂O and OH"], "bonds_to_the_centre": [{"donor": "O", "B3LYP-D4_lengths_Å": [1.693], "ωB97M-V_bond_orders": [1.96]}, {"donor": "OH", "B3LYP-D4_lengths_Å": [1.847, 1.849], "ωB97M-V_bond_orders": [1.06, 1.05]}, {"donor": "H₂O", "B3LYP-D4_lengths_Å": [2.125, 2.142, 2.24], "ωB97M-V_bond_orders": [0.4, 0.38, 0.27]}], "ωB97M-V_charges_e": {"W": 2.18, "OH, on average": -0.22, "O": -0.49, "H₂O, on average": 0.25}, "most_positive_proton": {"on": "O", "ωB97M-V_charge_e": 0.472, "B3LYP-D4_bond_length_Å": 0.976}, "ωB97M-V_levels_eV": {"highest filled": -12.545, "lowest empty": -0.963}, "ωB97M-V_dipole_D": 17.21, "ωB97M-V_SMD_solvation_energy_kJ_per_mol": -1084.6, "B3LYP-D4_zero_point_energy_kJ_per_mol": 276.8, "symmetry_number": 1, "searched": {"relaxations by the learned potential": 264, "constitutions ranked by DFT": 11, "forms that DFT began to relax": 6}, "B3LYP-D4_harmonic_wavenumbers_cm⁻¹": "112 128 152 168 189 208 211 227 238 261 288 298 306 310 338 367 387 403 433 473 635 651 699 744 765 793 841 1030 1580 1603 1605 3685 3691 3698 3712 3721 3763 3764 3793", "B3LYP-D4_atoms_Å": "W 0.000 0.000 0.000; O -1.759 0.113 -0.561; O 0.034 1.249 1.143; O 0.426 -1.537 -1.572; O -0.051 -1.456 1.135; O 2.125 0.022 -0.016; O 0.387 1.229 -1.711; H 2.605 0.819 0.278; H 0.790 -2.410 -1.340; H -2.130 -0.451 -1.267; H -0.243 1.223 -2.455; H -0.155 -2.393 0.884; H 2.653 -0.426 -0.703; H 1.287 1.324 -2.076; H 0.783 -1.296 -2.445", "its_clusters_with_outer_waters": [{"hydrogen_bonds_given_to_the_outer_waters": 8, "hydrogen_bonds_taken_from_them": 1, "ωB97M-V_charge_on_them_e": 0.86, "B3LYP-D4_bonds_to_the_centre_Å": {"O": [1.72], "OH": [1.832, 1.859], "H₂O": [2.07, 2.09, 2.264]}, "ωB97M-V_chemical_potential_less_that_with_no_outer_waters_kJ_per_mol": -92.4}, {"hydrogen_bonds_given_to_the_outer_waters": 7, "hydrogen_bonds_taken_from_them": 0, "ωB97M-V_charge_on_them_e": 0.85, "B3LYP-D4_bonds_to_the_centre_Å": {"O": [1.717], "OH": [1.828, 1.842], "H₂O": [2.087, 2.122, 2.239]}, "ωB97M-V_chemical_potential_less_that_with_no_outer_waters_kJ_per_mol": -80.7}, {"hydrogen_bonds_given_to_the_outer_waters": 8, "hydrogen_bonds_taken_from_them": 0, "ωB97M-V_charge_on_them_e": 0.9, "B3LYP-D4_bonds_to_the_centre_Å": {"O": [1.715], "OH": [1.831, 1.862], "H₂O": [2.067, 2.106, 2.247]}, "ωB97M-V_chemical_potential_less_that_with_no_outer_waters_kJ_per_mol": -87.3}], "the_first_cluster's_B3LYP-D4_atoms_Å": "W 0.000 0.000 0.000; O -1.800 -0.221 -0.264; O 0.004 1.145 1.283; O 0.283 -1.286 -1.842; O 0.411 -1.570 0.907; O 2.031 0.253 -0.309; O -0.094 1.388 -1.560; H 2.521 1.152 -0.249; H 0.631 -2.181 -1.646; H -2.327 -0.600 -1.079; H -0.712 1.202 -2.345; H 0.901 -2.339 0.483; H 2.602 -0.411 -0.827; H 0.748 1.794 -1.949; H 0.888 -0.899 -2.548; O 3.480 -1.436 -1.622; H 3.198 -1.226 -2.534; H 4.433 -1.186 -1.548; O 2.076 2.355 -2.630; H 1.969 3.171 -3.141; H 2.635 2.576 -1.846; O -1.600 0.908 -3.628; H -1.038 0.619 -4.398; H -2.108 1.673 -3.938; O 1.724 -3.282 -0.583; H 2.542 -2.829 -0.893; H 1.934 -4.221 -0.465; O 1.743 3.377 1.855; H 1.269 4.211 1.713; H 1.064 2.681 1.750; O 1.909 -0.271 -3.668; H 1.321 -0.198 -4.457; H 2.065 0.655 -3.383; O 0.656 2.054 -7.398; H 0.220 2.896 -7.191; H 1.603 2.265 -7.401; O 0.022 0.088 -5.627; H 0.248 0.794 -6.286; H -0.291 -0.670 -6.144; O 5.779 1.662 0.370; H 5.941 0.878 -0.204; H 6.498 2.279 0.165; O 3.273 2.478 -0.210; H 4.211 2.266 0.040; H 2.836 2.929 0.556; O -3.054 -0.973 -2.316; H -2.592 -0.366 -2.947; H -2.821 -1.872 -2.598; O 6.073 -0.605 -1.252; H 6.635 -1.282 -0.840; H 6.524 -0.383 -2.083"}, {"species": "[WO(OH)₂(H₂O)₃]⁺", "spin": "doublet", "spins_tried": ["doublet"], "ωB97M-V_⟨S²⟩": 0.754, "coordination_number": 6, "shape": "distorted octahedral", "opposite_each_other": ["H₂O and O", "H₂O and OH", "H₂O and OH"], "bonds_to_the_centre": [{"donor": "O", "B3LYP-D4_lengths_Å": [1.718], "ωB97M-V_bond_orders": [1.81]}, {"donor": "OH", "B3LYP-D4_lengths_Å": [1.932, 1.936], "ωB97M-V_bond_orders": [0.82, 0.81]}, {"donor": "H₂O", "B3LYP-D4_lengths_Å": [2.166, 2.225, 2.281], "ωB97M-V_bond_orders": [0.34, 0.3, 0.25]}], "ωB97M-V_charges_e": {"W": 1.92, "H₂O, on average": 0.2, "OH, on average": -0.43, "O": -0.66}, "ωB97M-V_spin_on_the_centre": 0.97, "most_positive_proton": {"on": "O", "ωB97M-V_charge_e": 0.454, "B3LYP-D4_bond_length_Å": 0.974}, "ωB97M-V_levels_eV": {"highest filled": -8.424, "lowest empty": 0.293}, "ωB97M-V_dipole_D": 15.31, "ωB97M-V_SMD_solvation_energy_kJ_per_mol": -429.5, "B3LYP-D4_zero_point_energy_kJ_per_mol": 274.0, "symmetry_number": 1, "searched": {"relaxations by the learned potential": 264, "constitutions ranked by DFT": 16, "forms that DFT began to relax": 6}, "other_forms": [{"form": "[WO(OH)₂(H₂O)₂]⁺", "spin": "doublet", "shape": "square pyramidal", "donors": {"OH": 2, "H₂O": 2, "O": 1}, "free_energy_above_it_with_no_outer_waters_kJ_per_mol": {"ωB97M-V": 10.9, "PBE0-D3(BJ)": 6.1, "r²SCAN-D4": 12.0, "LC-ωPBE-D3(BJ)": 7.9}}], "B3LYP-D4_harmonic_wavenumbers_cm⁻¹": "105 110 129 149 166 177 193 206 213 225 258 262 304 324 355 357 360 390 430 479 597 633 636 659 707 784 826 962 1584 1585 1595 3710 3722 3735 3745 3750 3784 3795 3811", "B3LYP-D4_atoms_Å": "W 0.000 0.000 0.000; O 0.016 -1.426 1.708; O -0.471 1.280 -1.369; O 0.588 1.438 1.156; O -1.336 -1.316 -1.085; O 1.447 -0.743 -0.553; O -2.010 0.325 1.027; H -2.631 -0.417 1.124; H -0.473 -1.180 2.512; H 0.771 1.200 2.080; H -0.136 2.187 -1.269; H -1.958 -0.932 -1.729; H -2.020 0.810 1.870; H -1.805 -2.027 -0.614; H 0.900 -1.711 2.000", "its_clusters_with_outer_waters": [{"hydrogen_bonds_given_to_the_outer_waters": 8, "hydrogen_bonds_taken_from_them": 3, "ωB97M-V_charge_on_them_e": 0.45, "B3LYP-D4_bonds_to_the_centre_Å": {"O": [1.724], "OH": [1.945, 1.951], "H₂O": [2.145, 2.166, 2.302]}, "ωB97M-V_chemical_potential_less_that_with_no_outer_waters_kJ_per_mol": -38.0}, {"hydrogen_bonds_given_to_the_outer_waters": 8, "hydrogen_bonds_taken_from_them": 2, "ωB97M-V_charge_on_them_e": 0.52, "B3LYP-D4_bonds_to_the_centre_Å": {"O": [1.737], "OH": [1.943, 1.956], "H₂O": [2.136, 2.154, 2.236]}, "ωB97M-V_chemical_potential_less_that_with_no_outer_waters_kJ_per_mol": -39.9}, {"hydrogen_bonds_given_to_the_outer_waters": 7, "hydrogen_bonds_taken_from_them": 3, "ωB97M-V_charge_on_them_e": 0.42, "B3LYP-D4_bonds_to_the_centre_Å": {"O": [1.722], "OH": [1.959, 1.962], "H₂O": [2.096, 2.155, 2.313]}, "ωB97M-V_chemical_potential_less_that_with_no_outer_waters_kJ_per_mol": -34.7}], "the_first_cluster's_B3LYP-D4_atoms_Å": "W 0.000 0.000 0.000; O 0.753 -1.875 0.779; O -0.983 1.673 -0.203; O 1.536 0.964 0.705; O -1.934 -0.921 -0.111; O 0.460 -0.393 -1.614; O -0.678 0.071 2.199; H -1.327 -0.593 2.540; H 0.020 -2.535 0.912; H 2.313 0.492 1.098; H -0.516 2.543 -0.208; H -2.691 -0.348 0.196; H 0.044 0.098 2.889; H -1.990 -1.829 0.306; H 1.290 -1.895 1.627; O -2.425 -5.693 0.428; H -2.101 -6.402 1.006; H -3.391 -5.789 0.444; O -1.554 -3.204 1.127; H -1.881 -2.952 2.018; H -1.889 -4.110 0.917; O -3.525 1.114 0.558; H -3.634 1.227 1.515; H -2.671 1.566 0.341; O 0.251 4.164 -0.220; H -0.403 4.869 -0.102; H 0.657 4.037 0.668; O 1.022 0.132 4.277; H 0.367 0.510 4.911; H 1.752 0.793 4.216; O -1.301 2.589 3.209; H -1.278 1.741 2.711; H -2.067 3.076 2.870; O 3.765 -0.019 1.973; H 3.382 -0.822 2.383; H 3.679 0.669 2.667; O 1.261 3.209 2.171; H 0.388 3.106 2.611; H 1.347 2.382 1.624; O -0.904 1.471 5.714; H -1.190 1.938 4.895; H -1.676 0.956 5.995; O 3.032 1.962 3.833; H 2.466 2.589 3.315; H 3.482 2.488 4.511; O 2.110 -1.997 3.046; H 2.171 -2.859 3.484; H 1.665 -1.380 3.676; O -2.336 -1.780 3.343; H -3.279 -1.561 3.406; H -2.056 -1.961 4.255"}], "run_times": ["a search by a learned potential (OrbMol-v2, with a cheap continuum), with single points by B3LYP-D4 in C-PCM water in PySCF, 3 runs (3 to 21 atoms): 18 to 152 s each on 8 vCPUs (AMD EPYC).", "relaxation of the likeliest forms by B3LYP-D4 in C-PCM water, in PySCF, 2 runs (15 atoms): 402 to 746 s each on 8 vCPUs (AMD EPYC, Intel Xeon).", "a search by a learned potential (OrbMol-v2, with a cheap continuum), with single points and forces by B3LYP-D4 in C-PCM water in PySCF, 2 runs (18 atoms): 225 to 252 s each on 8 vCPUs (AMD EPYC).", "relaxation of the likeliest forms by B3LYP-D4 in C-PCM water, in PySCF (3 atoms): 17 s on 4 vCPUs (AMD EPYC).", "vibrations by B3LYP-D4 in C-PCM water, in PySCF, 2 runs (2 to 3 atoms): 5 to 7 s each on 4 vCPUs (AMD EPYC).", "def2-TZVPD single points in PySCF, in four functionals in SMD water, and in ωB97M-V also in C-PCM and a vacuum, 10 runs (2 to 15 atoms): 5 to 423 s each on 4 vCPUs (AMD EPYC).", "vibrations by B3LYP-D4 in C-PCM water, in PySCF, 3 runs (12 to 15 atoms): 116 to 264 s each on 16 vCPUs (AMD EPYC, Intel Xeon).", "a search for forms with more bound waters by a learned potential (OrbMol-v2, with a cheap continuum), with single points by B3LYP-D4 in C-PCM water in PySCF (18 atoms): 55 s on 8 vCPUs (AMD EPYC).", "a search of outer waters by a learned potential (OrbMol-v2, with a cheap continuum), 9 runs (51 atoms): 532 to 1,758 s each on 32 vCPUs (AMD EPYC, Intel Xeon).", "relaxation with outer waters by B3LYP-D4 in C-PCM water, in PySCF, 15 runs (51 atoms): 623 to 2,097 s each on 16 vCPUs (AMD EPYC, Intel Xeon).", "a search of outer waters by a learned potential (OrbMol-v2, with a cheap continuum), with a closed-shell stand-in for the centre, 6 runs (51 atoms): 1,018 to 1,499 s each on 32 vCPUs (AMD EPYC, Intel Xeon).", "vibrations with outer waters by B3LYP-D4 in C-PCM water, in PySCF, 15 runs (51 atoms): 1,370 to 1,819 s each on 32 vCPUs (AMD EPYC).", "def2-TZVPD single points in PySCF, in three functionals in SMD water, 6 runs (51 atoms): 1,023 to 1,575 s each on 16 vCPUs (AMD EPYC, Intel Xeon).", "relaxation by B3LYP-D4 in C-PCM water, in PySCF (2 atoms): 17 s on 4 vCPUs (AMD EPYC)."]}